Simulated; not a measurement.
{"film": "amorphous In–Ga–Zn oxide (In:Ga:Zn = 1:4:1)", "defect": "one added H", "method": "Plane-wave PAW DFT in VASP 6.6.1, with the potentials In_d, Ga_d_GW, Zn, O and H, at 450 eV, in a periodic amorphous cell of about 72 metal atoms, made self-consistent at the one k-point (¼, ¼, ¼). Each run begins with a rough one in PBEsol, which in a charged cell gives a BRMIX warning, as it starts from neutral atoms. Every run is a single point at a structure that r²SCAN relaxed in our DFT code, in a cell that a learned potential had quenched. A defect's structure is a minimum from a search about one site. It needn't be the lowest there, nor its charge the stable one. The cell has one defect for about 100 O, and a uniform background cancels any charge. Its O are matched to the perfect film's by the least movement, which also names any vacant site, and a distance from the defect is from the nearest of that site and its H. r²SCAN and LAK are meta-GGAs, and HSE06 is a screened hybrid. A shift is a core electron's binding energy, as XPS sees it, less its element's mean in the perfect cell. An initial-state shift has no hole, and is that of the depth of r²SCAN's 1s level, for the metals too. A shift with the hole comes from the cost in total energy of taking an electron from one atom's O 1s, In 3d, Ga 2p or Zn 2p shell and out of the cell, while the valence electrons relax, without spin, and the atoms and the other core electrons are held. That cost less the 1s level's depth is set against its mean over eight O, or two atoms of that metal, drawn at random from the perfect cell, and the difference is added to the initial-state shift. A defect's cell is aligned with the perfect one on the levels of the half of the atoms that lie furthest from the defect. The atoms described are any hydroxyl's O, the nearest metal to any H on metal and, where electrons are trapped, the nearby metal or pair of metals whose spheres gain most s electrons in r²SCAN. Beside an H, those must also match the metals that hold the electrons in our DFT code. If that leaves no O or no metal, the most changed one is added, which is that within 4 Å whose 1s level the defect moves most, up or down. In, Ga and Zn count as bonded to O within 2.65, 2.35 and 2.5 Å, and to H within 2.45, 2.2 and 2.25, and H to O within 1.3.", "film's_making": "The film is modelled by 8 cubic, periodic and stoichiometric cells of 174 atoms, with no surface and no hydrogen of their own. A learned potential cooled each from a melt, at 10 K/ps from 1,900 to 700 K, at no pressure. r²SCAN relaxed the cells to zero pressure, though a cube keeps a shear stress of about 1 GPa, and aged them: it put a vacancy (neutral, and +2) or a proton at each O, or a hydride beside each metal atom, relaxed, undid that and relaxed again, and kept any form that was over 0.04 eV lower with no O–O or metal–metal bond. A wider search can still find lower ones. A sputtered or ALD film isn't made so, and its structure may differ.", "known_errors": "An initial-state shift can have the wrong sign beside a defect: in our first 450 or so defects, r²SCAN's hole added 0.4 to 1.0 eV at a hydroxyl, and took 0.3 to 1.0 eV from a metal with trapped electrons, 0.2 ± 0.1 from a hydride's metal and 0.1 ± 0.2 from an O beside a vacancy. Beside a charged defect that was alone, with no free carriers, the shifts would be roughly 0.2 eV higher for each positive charge and lower for each negative one, which can be 100% of them, and that isn't added. The few drawn atoms leave the zero of the shifts with a hole unsure by about 0.04 eV, or 8% of a shift of 0.5 eV. In five defects' cells, a cutoff of 600 eV or four k-points moved r²SCAN's shifts by at most 0.01 eV, or 2% of their mean size. Between gases, such shifts were within about 5% of those of PySCF with all electrons, though each metal had only two or three gases. No larger cell was tried, and no second code has repeated a film.", "lab_check": "Against hydroxyls' measured O 1s shifts in eight crystalline hydroxides and oxyhydroxides, r²SCAN's were 14% (0.16 eV) off on average, mostly too small, which passes our bar of 25%. LAK's and HSE06's were 12% off. In amorphous InGaZnO₄, ZnGa₂O₄ and ZnAl₂O₄, seven separations of O 1s from a metal's line, less the same in that metal's own oxide, were 92% (0.23 eV) off in r²SCAN, which misses that bar, though the sources themselves scatter by 0.1 to 0.3 eV. The shifts of metal–metal bonds in GaSe and InSe had the right sign and were 33% too small, but are too few for a test. No shift at a vacancy or a hydride was checked.", "series": "XPS shifts: added H atoms in amorphous In–Ga–Zn oxide (In:Ga:Zn = 1:4:1)", "cell": {"name": "cell 3, site 72", "atoms_with_no_defect": "In12 Ga48 Zn12 O102", "side_Å": 12.95, "film's_density_g/cm³": 5.53}, "charge": "−1", "hydrogen_is": "a hydroxyl", "atoms_within_4_Å_of_the_defect_or_described_below,_by_their_numbers_in_this_cell,_xyz_in_Å": "H 174: 0.00 0.00 0.00; O 98: -0.56 0.44 0.71; O 152: 0.68 -1.10 -1.07; Ga 13: -0.33 -0.73 2.23; Zn 67: -2.19 1.23 -0.12; O 133: 1.44 0.04 2.20; Ga 19: -0.76 -2.14 -1.56; In 8: 1.05 2.01 1.68; O 145: 0.78 2.74 -0.20; O 80: -2.03 -0.84 -1.83; Zn 71: 2.00 -2.19 -0.33; O 100: -1.46 1.95 -1.77; O 72: 0.01 -2.57 1.82; O 155: -2.19 -1.28 1.96; Zn 66: 1.77 -0.48 -2.67; Ga 28: -1.19 0.57 -3.04; O 154: 2.73 1.12 -1.96; O 143: -1.56 -3.37 -0.40; O 111: -0.01 -0.79 -3.65; Ga 58: -1.81 -2.99 1.35; Ga 15: 2.10 2.76 -1.45; Ga 53: -0.64 3.59 -1.29; O 121: 2.84 -2.30 1.32; O 123: -3.94 0.33 -0.34; In 3: -2.33 2.93 2.00", "about_this_form": ["A wider search in r²SCAN has since found a lower form at this site and charge.", "Its H is bonded as at charge +1, and metals nearby trap the two further electrons. Except in Ga-rich films with no In, such forms nearly always lie over their site's form at +1 in HSE06, even with the Fermi level at the conduction edge."], "atoms": [{"line": "O 1s of atom 98", "is": "a hydroxyl's O", "neighbours_(and_how_many_O_each_metal_has)": "Ga at 1.93 Å (5 O), Zn at 1.99 Å (3 O), In at 2.45 Å (5 O); H at 0.999 Å", "from_the_defect_Å": 1.0, "in_the_perfect_film": "Zn at 1.93 Å (4 O), Ga at 1.98 Å (5 O), In at 2.19 Å (6 O), In at 2.36 Å (5 O)", "moved_from_there_Å": 1.19, "initial-state_shift_in_r²SCAN_eV": 0.31, "of_which_the_change_from_the_perfect_film_eV": 0.28, "shift_with_the_hole_eV": {"r²SCAN": 0.63, "LAK": 0.69, "HSE06": 0.61}}, {"line": "In 3d of atom 3", "is": "a metal with a share of the trapped electrons", "neighbours": "O at 2.14, 2.23, 2.42 and 2.47 Å; nearest metal Zn at 2.71 Å", "from_the_defect_Å": 4.24, "in_the_perfect_film": "O at 2.14, 2.19, 2.20, 2.23, 2.23 and 2.44 Å; nearest metal Ga at 3.29 Å", "moved_from_there_Å": 0.34, "s_electrons_gained_in_r²SCAN": 0.26, "initial-state_shift_in_r²SCAN_eV": 0.01, "of_which_the_change_from_the_perfect_film_eV": -0.28, "shift_with_the_hole_eV": {"r²SCAN": -0.68, "LAK": -0.63, "HSE06": -0.76}}], "other_atoms_within_4_Å": {"columns": "the atom (and its neighbours), its distance from the defect in Å, its initial-state shift in r²SCAN, and the change in that from the perfect film, in eV", "rows": ["O 152 (GaZn2) 1.68 -0.04 0.32", "Ga 13 (5 O) 2.37 -0.10 -0.07", "Zn 67 (3 O, was 4 O) 2.51 0.47 0.19", "O 133 (In2GaZn, was In2Ga) 2.63 -0.56 -0.01", "Ga 19 (4 O) 2.76 -0.01 0.05", "In 8 (5 O) 2.82 -0.21 0.23", "O 145 (InGa2) 2.85 -0.38 0.05", "O 80 (Ga3, was Ga3Zn) 2.86 0.02 -0.34", "Zn 71 (4 O) 2.98 -0.05 0.11", "O 100 (Ga2Zn) 3.01 -0.15 -0.03", "O 72 (Ga3) 3.15 0.24 0.11", "O 155 (InGa2) 3.21 -0.06 -0.17", "Zn 66 (5 O) 3.24 0.17 0.12", "Ga 28 (5 O) 3.32 -0.11 0.00", "O 154 (Ga2Zn) 3.54 0.20 0.12", "O 143 (InGa2) 3.73 0.16 -0.14", "O 111 (Ga2Zn) 3.74 -0.18 0.00", "Ga 58 (4 O) 3.75 0.17 0.01", "Ga 15 (4 O) 3.76 0.06 0.10", "Ga 53 (5 O) 3.87 0.04 -0.04", "O 121 (In2GaZn) 3.88 -0.01 0.01", "O 123 (InGa2Zn) 3.97 0.04 -0.07"]}, "initial-state_shifts_in_r²SCAN_of_the_cell's_101_O_other_than_a_hydroxyl's": {"mean_change_from_the_perfect_film_of_the_12_within_4_Å_eV": -0.01, "greatest_eV": {"here": 0.81, "at_the_same_sites_in_the_perfect_film": 0.74}, "number_over_+0.8_eV": {"here": 1, "at_the_same_sites_in_the_perfect_film": 0}}, "rough_addition_to_the_shifts_beside_the_defect_if_it_were_alone,_with_no_background_or_free_carriers,_as_a_point_charge_in_the_film's_calculated_static_permittivity_eV": -0.22, "mean_seconds_for_one_hole_on_16_vCPUs,_with_the_last_two_starting_from_r²SCAN's_orbitals": {"the start in PBEsol": 328, "r²SCAN": 576, "LAK": 623, "HSE06": 3272}, "run_times": ["r²SCAN ground state, with core levels and field gradients, in VASP, 2 runs (174 to 175 atoms): 761 to 1,026 s each on 16 vCPUs (AMD EPYC).", "single points with a core hole in r²SCAN, then LAK, then HSE06, in VASP, 2 runs (175 atoms): 4,625 to 4,975 s each on 16 vCPUs (AMD EPYC).", "LAK ground state, with core levels and field gradients, in VASP (175 atoms): 928 s on 16 vCPUs (AMD EPYC).", "HSE06 ground state, with core levels and field gradients, in VASP (175 atoms): 4,608 s on 16 vCPUs (AMD EPYC)."]}